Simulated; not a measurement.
{"formula": "La4Ga2Sn5", "space_group": "P2/m", "property": "electric field gradients and quadrupole couplings", "method": {"name": "r²SCAN", "program": "dft", "known_error": "In our tests on 74 crystals, 83 quadrupole couplings of various elements lay typically 10% from the measured ones, and within 25% four times in five, though small ones can be far off."}, "notes": ["The gradients are for atoms at rest. Vzz is the tensor's principal value of largest size. A coupling is the size of eQVzz/h, for the isotope's tabulated quadrupole moment Q (Stone, IAEA, INDC(NDS)-0833, 2021). A site's number counts its element's sites in the structure's order.", "Spin–orbit coupling is left out, which can move the gradients at and beside Sn. In our tests it moved some heavy elements' by next to nothing, and Bi's in Bi₂Se₃ by over half."], "caution": "Some of these results are doubtful; see the notes after them.", "values": {"sites": {"La1": {"Vzz_1e21_V_per_m2": -3.25, "asymmetry": 0.35, "isotope": "139La", "quadrupole_coupling_size_MHz": 16.2, "highest_NQR_line_MHz": 3.43}, "La2": {"Vzz_1e21_V_per_m2": -2.24, "asymmetry": 0.63, "isotope": "139La", "quadrupole_coupling_size_MHz": 11.2, "highest_NQR_line_MHz": 2.3}, "Ga": {"Vzz_1e21_V_per_m2": -3.99, "asymmetry": 0.98, "isotope": "69Ga", "quadrupole_coupling_size_MHz": 16.5, "highest_NQR_line_MHz": 9.49}, "Sn1": {"Vzz_1e21_V_per_m2": 29.9, "asymmetry": 0.88}, "Sn2": {"Vzz_1e21_V_per_m2": -16.2, "asymmetry": 0.7}, "Sn3": {"Vzz_1e21_V_per_m2": -15.1, "asymmetry": 0.33}}}, "structure": {"cell": {"a": 7.62, "b": 4.627, "c": 8.91, "beta": 90.34}, "sites": [["La", "2m", 0.2567, 0, 0.6093], ["La", "2m", 0.2751, 0, 0.1355], ["Ga", "2n", 0.417, 0.5, 0.3797], ["Sn", "1b", 0, 0.5, 0], ["Sn", "2n", 0.0628, 0.5, 0.3453], ["Sn", "2n", 0.3811, 0.5, 0.8698]], "relaxed_in": "r²SCAN", "starting_structure": "a calculated one from the Alexandria database"}, "ground_state": {"method": "r²SCAN", "program": "dft", "energy_above_hull_meV_per_atom": 10, "magnetic_order": "none"}, "notes_on_the_results": {"notes": ["By Löwdin's projections, Ga's p orbital along the axis of Vzz holds 0.90 electrons, and the two across it 0.73 each on average. These counts move charge from anions to cations, so they compare only between sites with like neighbours, and to about 0.03 electron. In our tests an imbalance of under 0.2 electron followed the gradient poorly.", "At La1, La2, Sn1, Sn2 and Sn3, a coarser mesh of k-points may change the gradient by up to a quarter, or by 0.04 × 10²¹ V/m² where it is small.", "Where the asymmetry is near 1, Vzz's sign and axis say little."]}, "run_times": {"this_property": ["r²SCAN single point with electric field gradients, 2 runs (11 atoms): 15 s (280 k-points) and 27 s (600 k-points) on 16 vCPUs (AMD EPYC).", "r²SCAN single point (11 atoms, 280 k-points): 23 s on 16 vCPUs (AMD EPYC).", "Together these used 17 vCPU-minutes."]}}